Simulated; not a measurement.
{"subject": "Diffusion of one Ti adatom on graphene under 3% of biaxial tension", "series": ["Adatoms on graphene under 3% of biaxial tension, in which the adatom changes", "Ti adatoms on graphene, under strain, in which the biaxial strain changes"], "substrate": "The cell has C₅₀ and one adatom, in 12.64 × 12.64 Å at 60°, and is 15.5 Å high. The sheet is free-standing, with no atom held, and its unstrained r²SCAN+rVV10 lattice constant is 2.455 Å. The clean slab was relaxed in each semilocal method, also from one random shake, which found nothing lower by over 0.02 eV.", "method": {"r²SCAN+rVV10": "Plane-wave PAW in the DFT code, with a cutoff of 450 eV (the middle of a smooth one), 4 × 4 k-points centred on Γ, Gaussian smearing of 0.05 eV extrapolated to zero, and a dipole correction. Spin is collinear, with a free moment. Each site and saddle is converged to 0.03 eV/Å on DFT's own forces, and each saddle's DFT curvature along its path is negative or nearly zero, unless a doubt says otherwise. Forces had an SCF tolerance of 1e-6 eV an atom, which is looser than the default. Each energy had the default, and the program's search for lower electronic states.", "rev-vdW-DF2": "Converged in the same way at its own lattice constant (+0.4%), with a cutoff of 420 eV. Its points began at r²SCAN+rVV10's, and it had no search of its own for other sites or paths.", "PBEsol": "Converged in the same way at its own lattice constant (+0.2%), with a cutoff of 420 eV. Its points began at r²SCAN+rVV10's, and it had no search of its own for other sites or paths.", "search": "The learned potential PET-MAD-S v1.6.0 and then PET-OMat-S v1.0.0, corrected to this case's 12 r²SCAN+rVV10 points, proposed the structures. From 4 unlike places it found 1 site and traced 1 path between sites. Exchange with the surface's atoms isn't covered. Every energy here is DFT's, but which sites a saddle joins, and the stability of each point in other directions, rest on that corrected potential.", "left_out": "The energies have no zero-point or thermal part, and no spin–orbit coupling. The cell is neutral, and the surface has no defects but those named."}, "known_errors": ["Against 87 measured barriers on flat faces, mostly of metals, r²SCAN+rVV10's median error is 26% (0.08 eV), more often too high than too low, which misses our mark of 20%. Between cases that share an adatom or a substrate and differ by over 0.1 eV, it has the right order in 169 of 186 pairs, with a mean error of 47% of the mean difference. The measurements have errors too, and those of different laboratories sometimes differ severalfold. Only 9 of them aren't on metals (Ge(001), Si(001), TiO2(110), graphene), and there the median error is 31% (0.09 eV), or 26% in PBEsol.", "Against 26 measured adsorption energies of metal atoms, nearly all on metals, r²SCAN+rVV10's median error is 26% (0.53 eV; always guessing the measured median gives 15%), and it binds too strongly in 21. That misses our mark of 10%.", "A harder search from other starts, begun on another potential, was made for 10 random cases of this sort. It changed 1 of 8 barriers by over 0.03 eV (+0.03 eV), and 1 more had a value in only one of the searches. Rearranged structures are only met by chance, and it met one over 0.1 eV below the usual search's lowest in none of those cases. In one its lowest site was 0.4 eV (15%) higher.", "In 5 random cases on sheets, a wider cell changed barriers by a mean of 0.01 eV (2% of their mean size) and at most 0.02 eV, and adsorption energies by a mean of 0.03 eV (1% of their mean size) and at most 0.08 eV. In 1 case the larger cell gave no barrier."], "meanings": "An adsorption energy is from the clean slab and the free atom, and is negative where the atom binds. A barrier for hopping is the highest saddle on the lowest route that was found from the adatom's lowest site to a copy of it, less that site's energy. A structure counts as rearranged, and not as a site, if an atom of the slab has left its place, or if the adatom lies over 2 Å below where it would touch the slab from above (by covalent radii).", "energies_eV": {"barrier for hopping, in the easiest direction": {"r²SCAN+rVV10": 0.45}, "adsorption energy": {"r²SCAN+rVV10": -1.805}}, "agreement_between_methods": ["The barrier for hopping spans 0.348 eV among these 3 methods, or 56% of their mean size.", "The adsorption energy spans 0.673 eV among these 3 methods, or 32% of their mean size.", "They agree on the sign of each energy that more than one of them gives."], "rates_per_second": {"about": "At 25, 100, 250 and 400 °C, for crossing one copy of that saddle from the site that its barrier counts from, by transition-state theory with no tunnelling or recrossing. Every method takes r²SCAN+rVV10's prefactors, which treat the adatom alone, on a held slab, as a quantum harmonic oscillator. The prefactors haven't been checked against measurements, and an error of 0.1 eV in a barrier changes a rate 49-fold at 25 °C and 5.6-fold at 400 °C.", "hopping, in the easiest direction": {"prefactor": "3.7e13, 3.6e13, 3.5e13, 3.5e13 (from vibrations of 4.5, 4.5 and 6.9 THz at the site, and 0.6 and 6.1 THz across the saddle)", "r²SCAN+rVV10": "9.1e5, 3.0e7, 1.6e9, 1.5e10", "rev-vdW-DF2": "1.9e3, 2.1e5, 4.8e7, 9.7e8", "PBEsol": "1.2e0, 6.0e2, 7.3e5, 3.7e7", "fastest_over_slowest": "7.6e5, 5.0e4, 2.3e3, 4.0e2"}}, "routes_in_r²SCAN+rVV10": {"barrier for hopping, in the easiest direction": "Routes of this height span the whole plane. On the corrected potential one of them has 1 move, of 2.5 Å, and advances by (1.3, -2.2) Å."}, "sites_and_saddles_in_r²SCAN+rVV10": {"lowest site": {"place": "a hexagon's centre", "nearest_neighbours_A": "6 C at 2.33", "height_over_the_clean_slab's_outermost_atom_A": 1.79, "most_displaced_atom_of_the_slab": "C, by 0.02 Å", "adatom's_Bader_charge_e": 1.01, "adatom's_Hirshfeld_moment_muB": 2.4, "cell's_moment_muB": 3.25, "change_in_the_work_function_eV": -1.18, "atoms_around_the_adatom_A": "Ti 0.00 0.00 0.00; C 0.00 -1.47 -1.81; C -1.27 -0.74 -1.81; C -1.27 0.74 -1.81; C 1.28 -0.74 -1.81; C 0.00 1.47 -1.81; C 1.28 0.74 -1.81; C 0.00 -2.94 -1.79; C -2.54 -1.47 -1.79; C -2.54 1.47 -1.79; C 2.55 -1.47 -1.79; C 0.00 2.94 -1.79; C 2.55 1.47 -1.79"}, "saddle of the hop": {"energy_over_the_lowest_site_eV": 0.45, "place": "the site above C", "nearest_neighbours_A": "1 C at 2.21, 2 C at 2.58, 1 C at 2.65", "height_over_the_clean_slab's_outermost_atom_A": 2.12, "most_displaced_atom_of_the_slab": "C, by 0.08 Å", "adatom's_Bader_charge_e": 0.72, "adatom's_Hirshfeld_moment_muB": 2.85, "cell's_moment_muB": 3.25, "change_in_the_work_function_eV": -1.04, "adatom's_rough_share_of_the_motion_along_the_path": 0.98, "atoms_around_the_adatom_A": "Ti 0.00 0.00 0.00; C -0.08 -0.04 -2.21; C 1.19 -0.78 -2.15; C -0.08 1.43 -2.15; C -1.35 -0.78 -2.14; C 2.46 -0.04 -2.13; C 1.19 2.16 -2.13; C 1.19 -2.24 -2.13; C -1.35 2.16 -2.13; C -1.35 -2.24 -2.13; C -2.62 -0.04 -2.13; C 2.46 1.42 -2.13; C -0.08 -2.97 -2.13; C -2.62 1.42 -2.13"}}, "clean_surface": {"work_function_eV": {"r²SCAN+rVV10": 4.52, "rev-vdW-DF2": 4.64, "PBEsol": 4.55}}, "free_atom": {"moment_muB": {"r²SCAN+rVV10": 4.0, "rev-vdW-DF2": 3.5, "PBEsol": 4.0}, "note": "Each is that method's lowest state, while the real atom has 2 unpaired electrons (by ASE's table)."}, "run_times": ["r²SCAN+rVV10 scan of a sheet's lattice constant in the DFT code (2 atoms): 6 s on 8 vCPUs (AMD EPYC).", "r²SCAN+rVV10 relaxation of a clean slab (50 atoms): 73 s on 16 vCPUs (AMD EPYC).", "search for sites and paths on the learned potential PET-MAD-S v1.6.0 (51 atoms): 96 s on 8 vCPUs (AMD EPYC).", "r²SCAN+rVV10 single points that steer the search in the DFT code, 4 runs (51 atoms): 13 to 17 s each on one H100.", "search for sites and paths on the learned potential PET-OMat-S v1.0.0, corrected to the DFT points so far, 4 runs (51 atoms): 75 to 105 s each on 8 vCPUs (AMD EPYC, Intel Xeon).", "r²SCAN+rVV10 points that settle a minimum, and its search for lower states, in the DFT code (51 atoms): 31 s on one H100.", "r²SCAN+rVV10 points that settle a saddle, and its search for lower states, in the DFT code (51 atoms): 33 s on one H100.", "r²SCAN+rVV10 single point of a clean slab, with the search for lower states, in the DFT code (50 atoms): 73 s on 16 vCPUs (AMD EPYC).", "r²SCAN+rVV10 states of a free atom in the DFT code (1 atoms): 146 s on 8 vCPUs (AMD EPYC).", "r²SCAN+rVV10 single points for the adatom's vibrations in the DFT code, 2 runs (51 atoms): 22 to 27 s each on one H100.", "rev-vdW-DF2 scan of a sheet's lattice constant in the DFT code (2 atoms): 8 s on 8 vCPUs (AMD EPYC).", "rev-vdW-DF2 relaxation of a clean slab, 2 runs (50 atoms): 15 to 182 s each on 16 vCPUs (AMD EPYC).", "rev-vdW-DF2 single point of a clean slab, with the search for lower states, in the DFT code (50 atoms): 50 s on 16 vCPUs (AMD EPYC).", "rev-vdW-DF2 states of a free atom in the DFT code (1 atoms): 72 s on 8 vCPUs (AMD EPYC).", "rev-vdW-DF2 points that settle a minimum, and its search for lower states, in the DFT code (51 atoms): 25 s on one H100.", "rev-vdW-DF2 points that settle a saddle, and its search for lower states, in the DFT code (51 atoms): 35 s on one H100.", "PBEsol scan of a sheet's lattice constant in the DFT code (2 atoms): 5 s on 8 vCPUs (AMD EPYC).", "PBEsol relaxation of a clean slab, 2 runs (50 atoms): 15 to 53 s each on 16 vCPUs (AMD EPYC, Intel Xeon).", "PBEsol single point of a clean slab, with the search for lower states, in the DFT code (50 atoms): 50 s on 16 vCPUs (Intel Xeon).", "PBEsol states of a free atom in the DFT code (1 atoms): 24 s on 8 vCPUs (AMD EPYC).", "PBEsol points that settle a minimum, and its search for lower states, in the DFT code (51 atoms): 45 s on one H100.", "PBEsol points that settle a saddle, and its search for lower states, in the DFT code (51 atoms): 45 s on one H100."]}